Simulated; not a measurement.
{"film": "amorphous ZrO₂", "guest": "Be", "method": "Plane-wave PAW DFT in our DFT code, at Γ, in fixed periodic cells with one added atom of the guest. Many starts were proposed by a learned potential, and r²SCAN found every structure here, with a cutoff of 330 eV, coarse grids and a held total spin. Energies are single points at those structures, with a free spin and the program's search for lower electronic states, in r²SCAN, r²SCAN+rVV10 and PBEsol at 570 eV, and in HSE06 and DD-PBE0 at 510 eV. (The cutoffs are smooth, and the program's warnings quote their upper ends, 10% higher.) Another method may prefer another site, spin or path than r²SCAN's. DD-PBE0 is PBE0 with 1/ε∞ of exact exchange, here 0.22. A full shell with a wide gap was tested for a magnetic state only in r²SCAN. There is no spin–orbit coupling, and no thermal or zero-point term. A cell's highest filled and lowest empty Kohn–Sham levels are given where they lie at the guest, shifted for its images, which can put them outside the gap.", "cells": "The film is modelled by 6 periodic cells, with no surface, which were chosen from 12 for a low energy and a wide gap. First the learned potential PET-MAD-S 1.6 quenched them from the melt at a median rate of about 70 K/ps, with springs to keep hot anions from pairing. r²SCAN, in an earlier build of our DFT code, then aged each by keeping whichever of over 100 local disturbances lowered it, and r²SCAN+rVV10 relaxed it to zero stress. This record uses 3 of them.", "check_against_measurements": "We found no measured energy of solution or charge level to check these against. Ten ions' bonds in silica, two silicate glasses and As₂Se₃ were a mean of 3.7% from those in X-ray absorption, and mostly too long, which missed our mark of 3%. The measured ions have compensating charges nearby, which these lack, and six are in a glass of another composition.", "known_errors": "Cells scatter by a median 0.14 eV, and in 10 trials another seed's first search moved the stablest energy by a mean of 0.15 eV (each about 6% of a typical one), and at worst by 0.65 eV. In cells four times as large, 9 energies at charge +1 moved by a mean of 0.02 eV (about 1%), 16 at +2 by 0.10 eV (2%), and 10 at higher charges by 0.25 eV (5%), and at worst by 0.53 eV. About a tenth of charged sites have a potential that is centred away from the guest, and can be further off. VASP's r²SCAN, at the same structures, differed from 21 energies of solution by a mean of 0.04 eV (1.5%). A search twice as hard found a site over 0.1 eV lower for 16 of 81 charges, and ended that much higher for 3. Real films have rarer and deeper sites, and other defects, than a few small cells do, and their density may differ.", "film_alone": {"atoms_in_a_cell": {"O": 72, "Zr": 36}, "density_g_per_cm3": 5.51, "r²SCAN_permittivity_at_Γ_as_a_median_of_three_cells": {"static": 21.48, "optical": 4.61}, "gap_at_Γ_eV": {"r²SCAN": 4.1, "r²SCAN+rVV10": 4.09, "PBEsol": 3.59, "HSE06": 5.17, "DD-PBE0": 5.66}}, "definitions": "An energy of solution is that of moving one atom from its own crystal (hcp Be, relaxed in each semilocal method on a dense mesh), or from the vacuum, to the lowest site found in a cell. Any electrons go to or from the middle of that method's gap. A real contact sets another Fermi level, and each eV higher adds the charge × 1 eV, so a negative energy needn't mean that the metal dissolves. A charge is the whole cell's, and needn't be the guest's oxidation state. Its images are corrected by Kumagai and Oba's scheme. Charges from 0 to +2 were tried. A learned potential relaxed over 100 starts in a cell, in its voids and its bonds, and at each charge r²SCAN relaxed the lowest few and some others. In cell 1 r²SCAN also started from low sites found there for Ge, Cu and Zn. In cell 2 r²SCAN also started from low sites found there for Ge, Cu and Zn. In cell 3 r²SCAN also started from low sites found there for Fe, Ge and Cu. The guest replaces no atom, so a slow reaction with the film could end lower. A charge has values only if r²SCAN leaves no loose electron, hole or spin in the film in at least half of the cells, though the film's own bonds may take up or give a pair of electrons. A level under 0 or over the gap lies in a band. Two of the film's atoms count as bonded up to 0.33 Å over their covalent radii's sum, unless both are Si, Ge, B or P and they share two or more N, O or C neighbours. A bond is listed as broken or made only if their distance also changes by over 0.5 Å, and a metal's contacts with metals, Si or Ge aren't listed.", "stablest_charge_at_mid-gap": {"r²SCAN": "+2", "r²SCAN+rVV10": "+2", "PBEsol": "+2", "HSE06": "+2", "DD-PBE0": "+2"}, "its_mean_energy_of_solution_eV": {"from_its_crystal": {"r²SCAN": -3.39, "r²SCAN+rVV10": -3.46, "PBEsol": -3.25}, "from_the_free_atom": {"r²SCAN": -7.19, "r²SCAN+rVV10": -7.34, "PBEsol": -7.23, "HSE06": -7.48, "DD-PBE0": -7.39}}, "methods_agree_on": {"the_sign_from_its_crystal": true, "the_sign_from_the_free_atom": true}, "by_charge": {"+2": {"mean_from_its_crystal_eV": {"r²SCAN": -3.39, "r²SCAN+rVV10": -3.46, "PBEsol": -3.25}, "mean_from_the_free_atom_eV": {"r²SCAN": -7.19, "r²SCAN+rVV10": -7.34, "PBEsol": -7.23, "HSE06": -7.48, "DD-PBE0": -7.39}, "r²SCAN_lowest_sites": {"cell 1": {"from_its_crystal_eV": -3.07, "charge_correction_in_that_eV": 0.34, "film's_bonds_changed": {"made": {"Zr–O": 1}}, "neighbours_Å": "O 1.62, O 1.67, O 1.68, O 1.70", "guest's_Bader_charge_e": 1.76, "cell's_moment_μB": 0, "atoms_within_3.6_Å_of_the_guest_xyz": "O -0.18 1.61 -0.04; O 1.61 -0.38 0.20; O -0.89 -0.97 1.04; O -0.35 -0.94 -1.38; Zr 1.04 -2.41 -0.63; O -0.05 0.98 2.53; O 1.19 1.15 -2.29; Zr 1.29 2.29 1.31; Zr -2.35 -1.96 -0.29; Zr -0.64 0.34 -3.02; Zr -2.09 0.53 2.24; Zr 2.87 0.28 -1.40; O -2.87 1.39 0.58; O 1.54 -2.45 1.46; Zr -0.06 -2.09 2.79; O 2.84 2.03 -0.26; O -3.22 -0.39 -1.39; Zr -0.57 3.30 -1.20"}, "cell 2": {"from_its_crystal_eV": -3.63, "charge_correction_in_that_eV": 0.3, "film's_bonds_changed": {"broken": {"Zr–O": 3}, "made": {"Zr–O": 5}}, "neighbours_Å": "O 1.58, O 1.62, O 1.64, O 1.69", "guest's_Bader_charge_e": 1.75, "cell's_moment_μB": 0, "atoms_within_3.6_Å_of_the_guest_xyz": "O 1.19 -1.02 -0.18; O -1.13 0.00 -1.17; O -0.78 -0.40 1.39; O 0.82 1.42 -0.39; Zr 2.60 0.36 -0.98; Zr -0.17 1.59 -2.31; Zr -2.73 0.57 0.84; O 0.20 1.84 2.25; Zr 0.24 -2.39 1.67; O -1.91 2.30 0.07; O -0.48 -2.98 -0.25; Zr -1.88 -1.92 -1.57; Zr 0.11 3.21 0.55; Zr 1.40 -2.79 -1.33; O -0.01 -2.07 -2.70; O -3.13 -1.33 0.08; O 1.74 0.83 -2.87; Zr -0.69 0.45 3.38; O 1.88 -1.51 2.54"}, "cell 3": {"from_its_crystal_eV": -3.47, "charge_correction_in_that_eV": 0.31, "film's_bonds_changed": "none", "neighbours_Å": "O 1.55, O 1.62, O 1.63, O 1.64", "guest's_Bader_charge_e": 1.74, "cell's_moment_μB": 0, "atoms_within_3.6_Å_of_the_guest_xyz": "O -0.52 -1.39 -0.44; O 1.59 -0.25 -0.14; O -0.14 0.75 1.44; O -0.55 1.21 -0.95; Zr 1.92 1.64 0.66; Zr 1.21 -1.66 -1.67; Zr -1.77 1.92 0.66; O -2.46 -0.26 1.07; O 0.42 -1.90 2.08; Zr -0.99 -0.62 2.72; O -0.21 -0.83 -2.93; Zr -2.36 -2.04 -0.16; Zr -1.63 0.62 -2.67; O 0.51 3.14 0.57; Zr 2.41 -1.71 1.38; O 2.48 0.17 2.24; O 2.01 2.27 -1.43"}}}}, "charges_with_no_value": {"0": "In r²SCAN an electron lies in the film, away from the guest, in most or all of the cells.", "+1": "In r²SCAN an electron lies in the film, away from the guest, in most or all of the cells."}, "run_times": ["the guest's starting places, by geometry alone, 3 runs: 7 s each on 4 vCPUs (AMD EPYC 9755).", "relaxations with a learned potential, and not DFT, 18 runs (109 atoms): 5 to 20 s each on one shared H100.", "relaxations at each charge, in r²SCAN at the searches' cutoff, in our DFT code, 3 runs (109 atoms): 29 to 36 s each on one H100.", "relaxations at each charge, in r²SCAN at the searches' cutoff, in our DFT code, 3 runs (109 atoms): 356 to 464 s each on 4 vCPUs (AMD EPYC 9755).", "single points in r²SCAN, then r²SCAN+rVV10, then PBEsol, with the search for lower states, in our DFT code, 6 runs (108 to 109 atoms): 92 to 418 s each on 8 vCPUs (AMD EPYC, AMD EPYC 9755).", "single points in HSE06, then DD-PBE0, with the search for lower states, in our DFT code, 3 runs (108 atoms): 14 to 18 s each on one H200.", "relaxations of the film with the guest taken out, in r²SCAN at the searches' cutoff, in our DFT code, 3 runs (108 atoms): 75 to 103 s each on 4 vCPUs (AMD EPYC 9755).", "single points in HSE06, then DD-PBE0, with the search for lower states, in our DFT code, 3 runs (109 atoms): 16 to 38 s each on one H100.", "single points in r²SCAN, with the search for lower states, in our DFT code (108 atoms): 122 s on 8 vCPUs (AMD EPYC 9755).", "the free atom in r²SCAN, in our DFT code (1 atoms): 161 s on 8 vCPUs (AMD EPYC).", "the free atom in r²SCAN+rVV10, in our DFT code (1 atoms): 165 s on 8 vCPUs (AMD EPYC).", "the free atom in PBEsol, in our DFT code (1 atoms): 28 s on 8 vCPUs (AMD EPYC).", "the free atom in HSE06, in our DFT code (1 atoms): 61 s on 8 vCPUs (AMD EPYC).", "the free atom in DD-PBE0, in our DFT code (1 atoms): 47 s on 8 vCPUs (AMD EPYC 9755).", "the guest's own crystal, relaxed in r²SCAN, in our DFT code (2 atoms): 19 s on 8 vCPUs (AMD EPYC).", "the guest's own crystal, relaxed in r²SCAN+rVV10, in our DFT code (2 atoms): 23 s on 8 vCPUs (AMD EPYC).", "the guest's own crystal, relaxed in PBEsol, in our DFT code (2 atoms): 16 s on 8 vCPUs (AMD EPYC)."]}